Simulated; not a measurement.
{"material": "amorphous SiO₂/largely crystalline HfO₂ with an oxide layer of 50% Ce and 50% Po", "family": "dipole layers between amorphous silica and largely crystalline hafnia", "design": {"dopant": "Ce", "codopant": "Po", "share": 50}, "added_cations_1e14_per_cm2": {"Ce": 3.63, "Po": 3.63}, "method": "Learned potentials made this structure. NEP89 quenched the two films, and PET-MAD relaxed them, and then, with every mass set to 25 u, melted the middle of the stack at 5000 K, held it at 3200 K for 4.5 ps, cooled it to 1400 K in 9 ps and then to 100 K, and relaxed it. r²SCAN at 500 eV (PAW, Γ point, dipole correction) then relaxed it for up to 12 steps, towards 0.12 eV/Å. Atoms tagged 0 stayed where the potentials put them, and those tagged 2 moved as one body. The undoped stacks' and crystalline oxides' values were calculated beforehand in the DFT code, with the same PAW files. A threshold shift is the vacuum step of a blank, which is the same stack with a layer of HfO₂, less this stack's.", "check_against_measurements": "This method missed its check: for six elements, differences between mean shifts were 0.32 V off, where 0.25 was allowed and predicting no change gives 0.44. That supports a large change's direction, and not its size. The other quantities are unchecked. No measured shift was compared for Ce. No measured shift was compared for Po.", "limits": "There is no silicon channel, gate metal or fixed charge, and the layer was put at the interface by hand. The potentials have no explicit long-range electrostatics. PET-MAD's energies favour large dipoles more than r²SCAN's do, so it probably exaggerates differences between layers. The slab's free faces can set its gap. The melt's height is fixed by an assumed volume for each oxide, which the added thickness mostly repeats.", "note": "This is one small glass. Its step scatters from glass to glass by 0.6 to 1.2 V, depending on the layer, so only the mean of many is a prediction. A state's shares are as the DFT code divides it among the atoms, and another division would give other shares.", "zero_of_the_shifts": "The blank only adds HfO₂ to HfO₂, which should shift nothing, yet its vacuum step lies 0.26 ± 0.05 V from that of the stack with no layer, for an unknown cause. So the zero of these shifts is unsure by about that much, and those from the blank were mostly more negative than the measured ones.", "threshold_shift_of_all_cells_V": {"mean": -0.741, "standard_error": 0.06, "cells": 122, "mean_from_the_stack_with_no_layer": -0.474}, "r2SCAN": {"vacuum_step_hafnia_less_silica_eV": -1.876, "slab_gap_eV": 0.568, "highest_filled_state_shares": {"O": 0.96, "Si": 0.04, "Hf": 0.0, "Po": 0.0, "Ce": 0.0}, "lowest_empty_state_shares": {"O": 0.02, "Si": 0.0, "Hf": 0.0, "Po": 0.0, "Ce": 0.98}, "threshold_shift_V": -0.029, "largest_force_left_eV_per_angstrom": 0.092, "dopants": {"Ce": {"effective_coordination_number": 4.87, "oxygen_bond_angstrom": 2.222, "share_of_its_oxygens_on_Si": 0.45, "share_of_its_oxygens_on_Hf": 0.45}, "Po": {"effective_coordination_number": 4.25, "oxygen_bond_angstrom": 2.126, "share_of_its_oxygens_on_Si": 0.19, "share_of_its_oxygens_on_Hf": 0.56}}, "Si_O_Si_bridges": 41, "oxygens_on_one_Si": 15, "O_O_bonds": 0}, "structure_from_the_learned_potentials": {"cell_angstrom": [10.5, 10.5, 30.0], "elements": "O O O O O Si O Si O O O O Si O Si O Si O Si O O O O Si O Si Si Si O Si O O O Si O Si Si O Si Si O O Si O O Si O Si O O O O O O O Si Si O O O O Si O O O O O O Si O O Si O Hf O O O O Hf Hf O O Hf O O Hf O O Hf O Hf O O O O O Hf O Hf O O O O O O O Hf O O O Hf Hf Hf O O Hf O Hf Hf O O O Hf Hf Hf O O O O O O Hf Hf Hf O O Hf O O O O O O Hf Po Po O O O O O O O Ce Po O O O Ce O Po Ce O O O O O Ce", "tags": "000101110101011001100000000101101110000000101101110011000101111110111101122221211211221121212222121122221221211221121212221111222112111211111212111111111111111111111111", "positions_angstrom": [[1.98, 3.914, 8.146], [7.871, 2.614, 8.264], [5.545, 5.747, 6.768], [5.704, 8.355, 10.718], [4.013, 0.08, 6.188], [3.029, 0.455, 12.455], [4.345, 6.593, 9.171], [2.1, 5.104, 11.427], [9.98, 6.447, 5.386], [1.574, 4.203, 12.673], [4.756, 4.007, 8.536], [0.342, 8.7, 12.838], [0.583, 4.335, 8.876], [8.115, 9.355, 11.36], [0.193, 0.515, 16.419], [0.914, 9.46, 9.125], [7.845, 2.907, 6.649], [3.926, 1.725, 12.89], [2.473, 10.009, 9.562], [8.814, 4.104, 6.128], [8.344, 1.584, 5.813], [6.611, 7.559, 8.445], [1.002, 4.284, 5.732], [5.262, 9.753, 6.804], [1.362, 9.98, 6.612], [8.335, 0.04, 6.336], [10.143, 5.045, 6.226], [8.266, 0.452, 11.785], [5.351, 8.254, 6.18], [6.579, 4.81, 14.213], [1.692, 0.439, 13.377], [2.798, 0.661, 8.439], [5.382, 2.465, 16.972], [7.056, 8.105, 11.52], [9.623, 3.27, 13.393], [9.176, 7.733, 6.024], [5.084, 4.227, 6.966], [10.095, 8.07, 7.321], [2.203, 3.553, 6.558], [0.196, 9.522, 7.677], [6.27, 3.27, 6.398], [4.989, 9.603, 8.391], [0.157, 4.508, 13.502], [9.394, 0.018, 7.591], [8.576, 1.394, 10.495], [4.618, 5.114, 9.721], [2.123, 1.965, 6.253], [0.314, 10.158, 13.497], [7.14, 1.059, 12.738], [10.173, 5.035, 18.549], [6.756, 10.362, 6.675], [8.835, 9.25, 5.407], [6.466, 3.209, 14.65], [10.263, 7.67, 18.937], [10.26, 2.956, 9.048], [2.582, 0.539, 6.84], [6.294, 7.138, 6.898], [3.34, 8.685, 9.754], [7.734, 7.048, 6.217], [7.264, 5.373, 15.541], [8.378, 4.107, 10.46], [7.429, 5.179, 11.226], [7.341, 4.897, 12.798], [9.607, 0.482, 12.76], [2.444, 0.338, 10.952], [10.331, 5.324, 7.829], [3.452, 4.601, 10.747], [0.878, 5.117, 10.259], [8.74, 2.74, 9.615], [5.969, 5.103, 10.601], [3.7, 4.014, 6.15], [4.974, 8.162, 9.263], [3.838, 7.688, 18.711], [1.761, 7.307, 23.086], [5.258, 0.624, 24.614], [0.01, 0.937, 22.788], [5.257, 3.431, 24.552], [1.822, 7.544, 20.872], [8.762, 2.057, 23.081], [6.818, 8.882, 20.52], [10.436, 10.118, 15.071], [1.758, 0.624, 24.609], [3.558, 3.614, 20.505], [7.459, 10.407, 19.453], [5.262, 8.684, 24.56], [5.262, 7.308, 23.09], [0.15, 2.479, 18.727], [7.149, 5.065, 18.668], [3.512, 9.972, 24.185], [5.497, 9.847, 17.463], [0.012, 9.974, 24.184], [10.061, 5.839, 12.739], [3.51, 0.938, 22.794], [8.761, 5.872, 24.611], [5.256, 5.87, 24.614], [7.015, 8.716, 22.609], [6.771, 3.908, 16.939], [0.01, 6.19, 22.792], [1.724, 0.957, 19.293], [5.218, 7.502, 20.924], [1.759, 5.87, 24.607], [3.51, 6.191, 22.791], [1.757, 3.431, 24.546], [7.01, 6.192, 22.798], [1.659, 2.348, 20.965], [3.504, 3.46, 22.596], [0.008, 4.72, 24.176], [9.219, 0.57, 17.09], [0.01, 8.711, 22.606], [1.539, 4.839, 20.495], [10.423, 3.639, 20.441], [3.506, 4.721, 24.178], [5.259, 2.056, 23.085], [8.786, 2.316, 20.88], [5.183, 10.06, 20.608], [7.012, 9.974, 24.19], [5.304, 2.378, 20.876], [1.759, 2.056, 23.078], [0.117, 3.779, 16.801], [1.764, 8.682, 24.555], [8.759, 3.432, 24.55], [0.005, 3.462, 22.593], [5.323, 6.242, 19.098], [8.819, 1.201, 18.912], [0.173, 8.816, 20.533], [3.362, 10.263, 18.789], [7.008, 3.465, 22.599], [7.011, 0.942, 22.8], [8.762, 8.683, 24.563], [5.107, 8.766, 15.126], [3.299, 2.321, 19.021], [7.009, 4.722, 24.183], [7.053, 3.684, 20.475], [3.566, 8.889, 20.405], [8.744, 7.794, 20.963], [8.765, 0.625, 24.611], [8.714, 6.416, 19.325], [10.227, 0.09, 19.792], [7.216, 2.548, 18.776], [7.01, 7.539, 19.013], [3.134, 6.857, 15.378], [3.519, 8.714, 22.604], [4.045, 9.746, 12.904], [8.762, 7.31, 23.091], [4.491, 7.725, 13.531], [1.741, 6.127, 18.88], [7.973, 6.768, 11.059], [0.457, 4.745, 15.073], [1.296, 0.035, 17.457], [6.547, 7.856, 13.04], [5.428, 4.847, 20.597], [1.971, 4.715, 17.256], [5.062, 5.448, 14.06], [5.284, 1.093, 18.7], [3.573, 4.962, 15.746], [7.145, 0.67, 15.362], [3.64, 0.522, 15.755], [3.551, 5.228, 19.288], [5.253, 0.997, 14.468], [5.049, 5.334, 17.133], [3.717, 9.233, 16.759], [8.541, 1.899, 14.598], [1.893, 10.038, 20.745], [8.676, 3.308, 16.552], [0.478, 2.033, 15.881], [8.761, 4.941, 20.736], [2.056, 6.677, 11.806], [0.038, 7.309, 11.37]]}, "structure_after_r2SCAN": {"cell_angstrom": [10.5, 10.5, 30.0], "elements": "O O O O O Si O Si O O O O Si O Si O Si O Si O O O O Si O Si Si Si O Si O O O Si O Si Si O Si Si O O Si O O Si O Si O O O O O O O Si Si O O O O Si O O O O O O Si O O Si O Hf O O O O Hf Hf O O Hf O O Hf O O Hf O Hf O O O O O Hf O Hf O O O O O O O Hf O O O Hf Hf Hf O O Hf O Hf Hf O O O Hf Hf Hf O O O O O O Hf Hf Hf O O Hf O O O O O O Hf Po Po O O O O O O O Ce Po O O O Ce O Po Ce O O O O O Ce", "tags": "000101110101011001100000000101101110000000101101110011000101111110111101122221211211221121212222121122221221211221121212221111222112111211111212111111111111111111111111", "positions_angstrom": [[1.98, 3.914, 8.146], [7.871, 2.614, 8.264], [5.545, 5.747, 6.768], [5.724, 8.37, 10.714], [4.013, 0.08, 6.188], [3.04, 0.568, 12.4], [4.323, 6.616, 9.147], [2.127, 5.127, 11.398], [9.98, 6.447, 5.386], [1.616, 4.256, 12.664], [4.756, 4.007, 8.536], [0.442, 8.82, 12.781], [0.583, 4.335, 8.876], [8.158, 9.437, 11.316], [0.272, 0.668, 16.358], [0.914, 9.46, 9.125], [7.845, 2.907, 6.649], [3.934, 1.861, 12.759], [2.471, 10.023, 9.563], [8.814, 4.104, 6.128], [8.344, 1.584, 5.813], [6.611, 7.559, 8.445], [1.002, 4.284, 5.732], [5.262, 9.753, 6.804], [1.362, 9.98, 6.612], [8.335, 0.04, 6.336], [10.143, 5.045, 6.226], [8.299, 0.52, 11.786], [5.351, 8.254, 6.18], [6.651, 4.956, 14.134], [1.732, 0.586, 13.366], [2.798, 0.661, 8.439], [5.382, 2.787, 16.956], [7.111, 8.18, 11.48], [9.648, 3.359, 13.353], [9.176, 7.733, 6.024], [5.084, 4.227, 6.966], [10.095, 8.07, 7.321], [2.203, 3.553, 6.558], [0.196, 9.522, 7.677], [6.27, 3.27, 6.398], [4.989, 9.603, 8.391], [0.191, 4.581, 13.466], [9.394, 0.018, 7.591], [8.567, 1.476, 10.512], [4.638, 5.14, 9.696], [2.123, 1.965, 6.253], [0.37, 10.273, 13.46], [7.164, 1.08, 12.755], [10.234, 5.19, 18.484], [6.756, 10.362, 6.675], [8.835, 9.25, 5.407], [6.526, 3.364, 14.581], [10.373, 7.83, 18.852], [10.26, 2.956, 9.048], [2.582, 0.539, 6.84], [6.294, 7.138, 6.898], [3.35, 8.716, 9.796], [7.734, 7.048, 6.217], [7.365, 5.539, 15.44], [8.412, 4.196, 10.389], [7.472, 5.274, 11.15], [7.42, 5.017, 12.723], [9.644, 0.57, 12.738], [2.387, 0.379, 10.933], [10.331, 5.324, 7.829], [3.49, 4.631, 10.745], [0.897, 5.13, 10.251], [8.738, 2.791, 9.599], [5.999, 5.193, 10.56], [3.7, 4.014, 6.15], [4.979, 8.171, 9.259], [3.804, 7.809, 18.661], [1.831, 7.5, 22.988], [5.329, 0.816, 24.516], [0.081, 1.13, 22.689], [5.328, 3.624, 24.453], [1.886, 7.715, 20.758], [8.832, 2.249, 22.983], [6.893, 9.079, 20.415], [10.494, 10.238, 15.034], [1.829, 0.817, 24.511], [3.614, 3.786, 20.403], [7.54, 10.614, 19.384], [5.332, 8.877, 24.462], [5.332, 7.501, 22.992], [0.242, 2.657, 18.64], [7.208, 5.254, 18.595], [3.582, 10.165, 24.087], [5.584, 9.921, 17.479], [0.083, 10.167, 24.085], [10.125, 5.915, 12.668], [3.58, 1.131, 22.695], [8.831, 6.064, 24.513], [5.326, 6.063, 24.515], [7.085, 8.909, 22.51], [6.847, 4.123, 16.872], [0.081, 6.383, 22.693], [1.797, 1.124, 19.212], [5.285, 7.699, 20.82], [1.829, 6.063, 24.509], [3.58, 6.384, 22.693], [1.827, 3.624, 24.448], [7.08, 6.384, 22.7], [1.725, 2.528, 20.872], [3.574, 3.653, 22.498], [0.078, 4.913, 24.078], [9.286, 0.762, 17.001], [0.08, 8.904, 22.507], [1.64, 5.02, 20.421], [10.51, 3.853, 20.347], [3.577, 4.914, 24.079], [5.33, 2.249, 22.986], [8.87, 2.519, 20.769], [5.257, 10.249, 20.513], [7.082, 10.167, 24.091], [5.38, 2.574, 20.765], [1.83, 2.248, 22.98], [0.202, 3.952, 16.764], [1.834, 8.875, 24.457], [8.83, 3.625, 24.452], [0.076, 3.655, 22.495], [5.388, 6.427, 19.033], [8.888, 1.403, 18.833], [0.231, 9.002, 20.44], [3.423, 10.428, 18.709], [7.079, 3.658, 22.5], [7.081, 1.134, 22.702], [8.832, 8.876, 24.465], [5.178, 8.9, 15.062], [3.36, 2.48, 18.94], [7.079, 4.914, 24.084], [7.116, 3.873, 20.384], [3.635, 9.095, 20.32], [8.821, 7.987, 20.861], [8.836, 0.818, 24.512], [8.793, 6.596, 19.23], [10.292, 0.27, 19.699], [7.289, 2.736, 18.678], [7.082, 7.721, 18.929], [3.187, 7.003, 15.262], [3.59, 8.907, 22.506], [4.051, 9.87, 12.863], [8.832, 7.503, 22.993], [4.599, 7.857, 13.477], [1.87, 6.346, 18.828], [8.033, 6.858, 10.991], [0.495, 4.893, 15.014], [1.358, 0.162, 17.393], [6.646, 7.968, 13.014], [5.513, 5.058, 20.538], [2.051, 4.934, 17.144], [5.142, 5.601, 13.984], [5.348, 1.283, 18.579], [3.644, 5.137, 15.694], [7.102, 0.909, 15.412], [3.776, 0.708, 15.747], [3.641, 5.343, 19.142], [5.305, 1.173, 14.312], [5.134, 5.61, 17.009], [3.829, 9.41, 16.675], [8.591, 2.005, 14.643], [1.951, 10.218, 20.678], [8.761, 3.486, 16.492], [0.563, 2.189, 15.831], [8.829, 5.149, 20.66], [2.093, 6.708, 11.762], [0.114, 7.393, 11.337]]}, "run_times": ["melt and quench of 2 cells with the learned potential PET-MAD, 64 runs (168 atoms): 2,161 to 6,933 s each on 4 vCPUs (AMD EPYC, Intel Xeon).", "r²SCAN relaxation, 127 runs (168 atoms): 713 to 6,654 s each on 16 vCPUs (AMD EPYC, Intel Xeon).", "HSE06 single point, 4 runs (168 atoms): 959 to 1,657 s each on 16 vCPUs (AMD EPYC, Intel Xeon).", "r²SCAN relaxation, with no result as it passed its time limit: 21,604 s on 16 vCPUs (Intel Xeon)."]}